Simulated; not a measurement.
{"film": "amorphous In–Zn oxide (In:Zn = 5:1)", "defect": "one H in an oxygen vacancy", "series": "Single H atoms in oxygen vacancies in amorphous In–Zn oxide (In:Zn = 5:1), from site to site", "method": "Plane-wave PAW DFT in our DFT code, at the one k-point (¼, ¼, ¼) and at the film's own fixed lattice. r²SCAN found the structures, with the middle of a smooth cutoff at 330 eV in the searches and then at 540 eV. HSE06, DD-PBE0 and HISS are single points at those structures, at 510 eV. DD-PBE0 has 1/ε∞ = 0.244 of exact exchange, by the film's calculated ε∞, and HISS is a double range-separated hybrid. An even number of electrons was relaxed without spin, and then tested for a lower magnetic state in r²SCAN, but in the hybrids only at saddles with a narrow gap. \"HSE06, relaxed\" is no single point, but has each structure converged again in HSE06. At each charge DFT relaxed starting structures about the site, and for a full shell that stayed there a learned potential proposed more. The lowest form at the site was taken, which needn't be the lowest in the cell. Where hops were searched, it then settled, step by step, into any lower minimum that it reaches with its electrons kept, either over less than 0.2 eV or, if that minimum is no hop away, by a way no higher than its lowest hop. Values are for the settled form unless they say otherwise. Only forms with the H on metal were searched, and a hydroxyl beside trapped electrons may lie lower. Further electrons count as the defect's if a metal within 4.2 Å of the H has a good share of them, so their trap may be a new bond beside it. Some starts at −1 moved metals or an O by 1 to 3 Å to make room for one, and how fast such a form arises is unknown. The learned potential followed up only the first round of those starts, and only where that gave a new or lower form. A formation energy has the Fermi level at the conduction edge, counts O from ½O₂ and H from ½H₂ at rest, and has Kumagai and Oba's correction for a charge's images. A level (q/q′) is the Fermi level at which those charges tie. Levels are counted from the same method's conduction edge in the perfect cell, with its atoms at rest, so a negative one is in the gap and a positive one in the band. That edge is at Γ, from a 2×2×2 mesh. Electrons that spread over more than a quarter of the atoms are the band's, and give no value. Atoms' shares and charges, lengths and harmonic wavenumbers are r²SCAN's. A free energy adds the ideal gas and three modes for each atom that comes or goes, and no other change in the film's vibrations or edges. To see whether the glass itself had relaxed, each full shell's form was undone, with any missing O put back in the best of up to 25 holes. A form one hop away wasn't, and may include such a gain. It's the end of one of the lowest few hops, and others may end lower. In, Ga and Zn count as bonded to O within 2.65, 2.35 and 2.5 Å, and to H within 2.45, 2.2 and 2.25. A bond to O is broken or made if it passes that by 0.15 Å on both sides. Coordinates are in Å from the O, the vacant site, the H or the middle of two H.", "film's_making": "The film is modelled by 7 cubic, periodic and stoichiometric cells of 174 atoms, with no surface and no hydrogen of their own. A learned potential cooled each from a melt, at 30 K/ps from 1,900 to 700 K, at no pressure. Most compositions were cooled more slowly, but those like this one then tend to crystallise. 1 more of this film's cells was dropped for beginning to crystallise. r²SCAN relaxed the cells to zero pressure, though a cube keeps a shear stress of about 1 GPa, and aged them: it put a vacancy (neutral, and +2) or a proton at each O, or a hydride beside each metal atom, relaxed, undid that and relaxed again, and kept any form that was over 0.04 eV lower with no O–O or metal–metal bond. A wider search can still find lower ones. A sputtered or ALD film isn't made so, and its structure may differ.", "known_errors": "At 34 sites r²SCAN's search was repeated with twice the effort and another seed. Of their 60 forms, 49 kept their energy within 0.05 eV. Seven came out lower, by up to 0.4 eV (about 30% of r²SCAN's gap), and four higher, by up to 0.75. Forms in five compositions were relaxed again in cells eight times as large, in r²SCAN at the lower cutoff and with no new search. Some bare vacancies then gave their electrons to the band, and fell by 0.4 to 1.5 eV (30% of r²SCAN's gap or more), so the small cell can hold forms that a film wouldn't. They were all three neutral ones whose filled level lay within 0.3 eV of the conduction edge, three of 13 from there to 0.7, and seven of nine at +1 within 0.6, but none of 13 deeper forms. With electrons kept at the defect, 39 levels moved by 0.05 eV (root mean square; 4% of that gap), and 81 formation energies by 0.06, but 20 others, in which more than five atoms move over 0.5 Å, by 0.18 (15%). At the same structures, 16 r²SCAN levels differed in VASP by 0.04 eV, and 40 formation energies by 0.07 (root mean squares; 3 and 5% of the gap). From each method's conduction edge, 29 levels lay on average 0.57 eV higher in r²SCAN than in the RPA with G₀W₀'s edge, and 0.40 higher in HSE06 (19 and 14% of G₀W₀'s gap). DD-PBE0's and HISS's differed from the RPA's by 2 and 5% of it (root mean squares), though their gaps are 17% wider. Those tests were made before starts that rearrange the film were added at −1. With about twice the starts, that form's energy then stayed within 0.05 eV at 11 of 16 sites, fell at two, by up to 0.7 eV (about half of r²SCAN's gap), and rose at three, by up to 0.5. In cells eight times as large, 20 forms with two electrons trapped beside one H were relaxed again too. Five of the nine whose filled level lay over r²SCAN's conduction edge or within 0.3 eV of it gave them to the band, but none of 11 deeper ones. With their electrons kept, their levels moved by 0.05 eV (root mean square; 3% of r²SCAN's gap). ", "lab_check": "We found no measured thermodynamic level or formation energy of this defect in an amorphous film, so those and their trends with composition are unchecked. In crystalline ZnO, r²SCAN makes H on an O site a shallow donor, as is observed. Five of hydrogen's harmonic wavenumbers in crystalline ZnO and In₂O₃ were 5.3% from measured ones in r²SCAN (root mean square, with the stretches' anharmonicity taken out), which just misses our bar of 5%. This defect's two were 8% low and 5% high. HSE06's gap of amorphous InGaZnO₄ is 21% under measured ones, and DD-PBE0's and HISS's are 8 to 9% over.", "cell": {"atoms": "In60 Zn12 O102", "side_Å": 13.3, "film's_density_g/cm³": 6.63}, "site": "cell 1, site 151 (In4Zn), an O that was chosen at random, apart from its cell's others", "that_O_in_the_perfect_film": {"its_metals_(and_how_many_O_each_has)": "Zn at 2.04 Å (5 O), In at 2.27 Å (6 O), In at 2.32 Å (6 O), In at 2.43 Å (6 O), In at 2.53 Å (6 O)", "Bader_charge_e": -1.31, "electron's_potential_energy_over_the_mean_at_O_eV": 0.16, "atoms_within_3.5_Å_xyz": "O 0.00 0.00 0.00; Zn 0.26 -1.99 -0.40; In 0.71 0.63 -2.07; In 1.27 -0.06 1.94; In -2.35 -0.53 -0.31; In -0.66 2.40 0.44; O 1.24 2.09 1.33; O -1.62 0.02 -2.27; O 0.75 -2.16 1.78; O 0.82 -1.51 -2.44; O -0.18 2.56 -1.64; O -2.60 1.65 -0.22; O -1.62 -2.63 -0.91; O -0.46 -0.13 3.23; O 3.13 0.13 0.92; Zn 2.84 1.86 0.12; O -2.59 -1.67 1.48"}, "cell's_gap_eV": {"r²SCAN": 0.87, "HSE06": 1.89, "DD-PBE0": 2.52, "HISS": 2.82, "HSE06, relaxed": 1.94}, "calculated_static_permittivity_in_the_correction": 15.4, "charges": [{"charge": "+1", "starting_structures": "28", "hydrogen_is": "H on metal", "hydrogen": [{"nearest_O_Å": 2.732, "its_metals": "Zn at 1.68 Å (3 O), In at 1.99 Å (5 O)", "Bader_charge_e": -0.46}], "from_the_chosen_site_Å": 0.69, "film's_change": {"furthest_move": "In by 0.62 Å", "move_over_0.5_Å": "2 In, 1 Zn and 1 O", "bonds_broken": "2 In–O and 1 Zn–O", "bonds_made": "3 In–O and 1 Zn–O"}, "atoms_within_3.5_Å_xyz": "H 0.00 0.00 0.00; Zn -0.33 -1.65 0.13; In 0.25 0.86 -1.78; In 0.93 0.23 2.53; O -2.16 0.22 -1.66; O 0.26 -1.79 2.11; O 0.64 2.23 1.66; O 0.38 -1.18 -2.58; O 2.67 0.43 1.36; O -0.68 2.76 -1.20; Zn 2.29 2.11 0.49; O 2.24 1.74 -1.50; In -1.22 2.89 0.84; O 0.87 -3.18 -0.16; O -1.97 -2.59 -0.60; In -3.36 -0.10 0.16", "H's_wavenumbers_cm⁻¹": [1323, 963, 574], "formation_energy_eV": {"r²SCAN": 2.55, "HSE06": 2.45, "DD-PBE0": 2.74, "HISS": 3.0, "HSE06, relaxed": 2.5}, "of_which_the_images'_correction_in_r²SCAN_eV": 0.1, "to_add_for_a_free_energy_eV": {"for its O, against 0.2 bar of O₂": {"100 °C": -0.37}, "for its H, against 0.05 bar of H₂": {"100 °C": 0.29}, "note": "Those two gases can't be in equilibrium together. In H₂, water sets a far lower potential for O, which wasn't calculated."}}, {"charge": "0", "starting_structures": "8, of which 6 gave electrons to the conduction band", "hydrogen_is": "H on metal", "hydrogen": [{"nearest_O_Å": 2.691, "its_metals": "Zn at 1.67 Å (3 O), In at 2.00 Å (5 O)", "Bader_charge_e": -0.46}], "trapped_electrons": {"of_the_highest_filled_level": "In with 4 O has 25% (and gains 0.47 e), In with 4 O has 7% (and gains 0.16 e)", "closest_of_those_metals": "In–In at 3.84 Å, against 3.85 in the perfect film"}, "from_the_chosen_site_Å": 0.59, "film's_change": {"furthest_move": "O by 2.61 Å", "move_over_0.5_Å": "8 O, 6 In and 3 Zn", "bonds_broken": "5 In–O and 2 Zn–O", "bonds_made": "4 In–O and 2 Zn–O"}, "trapped_electrons'_Kohn–Sham_level_eV": {"r²SCAN": 0.09, "HSE06": -0.3, "DD-PBE0": -0.9, "HISS": -0.76, "HSE06, relaxed": -0.27}, "formation_energy_eV": {"r²SCAN": 4.86, "HSE06": 4.78, "DD-PBE0": 4.78, "HISS": 5.19, "HSE06, relaxed": 4.79}}, {"charge": "−1", "starting_structures": "111, of which 90 gave electrons to the conduction band, 3 trapped their charge elsewhere in the film and 1 went to another place or bonding", "hydrogen_is": "H on metal", "hydrogen": [{"nearest_O_Å": 2.685, "its_metals": "Zn at 1.69 Å (3 O), In at 1.99 Å (5 O)", "Bader_charge_e": -0.47}], "trapped_electrons": {"of_the_highest_filled_level": "In with 4 O has 17% (and gains 0.60 e), In with 4 O has 16% (and gains 0.54 e)", "closest_of_those_metals": "In–In at 2.99 Å, against 3.85 in the perfect film"}, "from_the_chosen_site_Å": 0.64, "film's_change": {"furthest_move": "O by 2.03 Å", "move_over_0.5_Å": "2 O, 2 In and 1 Zn", "bonds_broken": "3 In–O and 1 Zn–O", "bonds_made": "4 In–O and 2 Zn–O"}, "atoms_within_3.5_Å_xyz": "H 0.00 0.00 0.00; Zn -0.31 -1.65 0.22; In 0.43 0.91 -1.71; O -2.10 0.25 -1.65; In 1.20 0.10 2.51; O 0.51 -1.12 -2.54; O 0.25 -1.89 2.17; O 0.86 2.24 1.69; O -0.55 2.80 -1.16; In -1.06 2.90 0.89; O 0.94 -3.13 -0.12; O 2.38 1.79 -1.37; O -1.91 -2.61 -0.58; In -3.32 -0.01 0.16; Zn -1.44 -1.07 -2.94; Zn 2.55 2.26 0.63", "H's_wavenumbers_cm⁻¹": [1308, 922, 606], "trapped_electrons'_Kohn–Sham_level_eV": {"r²SCAN": -0.21, "HSE06": -0.76, "DD-PBE0": -1.37, "HISS": -1.28, "HSE06, relaxed": -0.85}, "formation_energy_eV": {"r²SCAN": 4.66, "HSE06": 4.35, "DD-PBE0": 4.07, "HISS": 4.44, "HSE06, relaxed": 4.3}, "of_which_the_images'_correction_in_r²SCAN_eV": 0.05, "to_add_for_a_free_energy_eV": {"for its O, against 0.2 bar of O₂": {"100 °C": -0.37}, "for its H, against 0.05 bar of H₂": {"100 °C": 0.29}, "note": "Those two gases can't be in equilibrium together. In H₂, water sets a far lower potential for O, which wasn't calculated."}}], "level_(+1/−1)_from_the_conduction_edge_eV": {"r²SCAN": 1.06, "HSE06": 0.95, "DD-PBE0": 0.67, "HISS": 0.72, "HSE06, relaxed": 0.9}, "stable_charge_at_the_conduction_edge,_before_any_hop": {"r²SCAN": "+1", "HSE06": "+1", "DD-PBE0": "+1", "HISS": "+1", "HSE06, relaxed": "+1"}, "those_methods_agree_on_it": true, "formation_energy_of_this_site's_vacancy_with_no_H,_before_any_settling_elsewhere,_by_charge_eV": {"+2": {"r²SCAN": 2.32, "HSE06": 2.35, "DD-PBE0": 2.93, "HISS": 3.36, "HSE06, relaxed": 2.43}}, "energy_of_filling_it_from_H₂,_for_each_H,_with_electrons_at_the_conduction_edge_eV": {"from charge +2 to +1": {"r²SCAN": 0.23, "HSE06": 0.1, "DD-PBE0": -0.19, "HISS": -0.36, "HSE06, relaxed": 0.07}}, "notes": ["At charge 0, in r²SCAN, HSE06 and relaxed HSE06, the highest filled level lies over the conduction edge or within 0.6 eV of it, so in a larger cell the band may take its electrons.", "At charge −1, in r²SCAN, the highest filled level lies over the conduction edge or within 0.3 eV of it, so in a larger cell the band may take its electrons.", "At charge −1, the film doesn't go back once the defect is undone, but in r²SCAN stays 0.53 eV over where it began."], "note_on_the_runs": "A run of rough relaxations has up to four, with the time of all and the steps of the longest.", "run_times": ["rough r²SCAN relaxations of a search, in our DFT code, 21 runs (174 atoms): 72 to 859 s each on 8 vCPUs (AMD EPYC).", "relaxations with a learned potential, and not DFT (174 atoms): 7 s on one shared H100.", "rough r²SCAN relaxations of a search, in our DFT code, 47 runs (174 atoms): 166 to 1,954 s each on 4 vCPUs (AMD EPYC, AMD EPYC 9755, Intel Xeon).", "r²SCAN relaxation and single point, in our DFT code, 5 runs (174 atoms): 343 to 1,045 s each on 8 vCPUs (AMD EPYC, AMD EPYC 9755).", "single points in HSE06, DD-PBE0, HISS, with the search for lower states, in our DFT code, 2 runs (174 atoms): 40 to 64 s each on one H200.", "HSE06 relaxation and single point, in our DFT code, 2 runs (174 atoms): 21 to 28 s each on one H200.", "r²SCAN force constants by finite differences, in our DFT code, 3 runs (174 atoms): 276 to 347 s each on 8 vCPUs (AMD EPYC, AMD EPYC 9755).", "single points in HSE06, DD-PBE0, HISS, with the search for lower states, in our DFT code, 2 runs (174 atoms): 70 to 150 s each on one H100.", "HSE06 relaxation and single point, in our DFT code, 2 runs (174 atoms): 38 to 63 s each on one H100.", "the molecule O₂ in each method, in our DFT code (2 atoms): 76 s on one H200.", "the molecule H₂ in each method, in our DFT code (2 atoms): 63 s on one H200.", "rough r²SCAN relaxations of a search, in our DFT code (174 atoms): 17 s on one H200.", "r²SCAN relaxation and single point, in our DFT code (174 atoms): 19 s on one H200.", "single points in r²SCAN, HSE06, DD-PBE0, HISS, with the search for lower states, in our DFT code (174 atoms): 143 s on one H200.", "single points in HSE06, with the search for lower states, in our DFT code (174 atoms): 45 s on one H200."]}